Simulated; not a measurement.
{"formula": "Al2O3", "space_group": "Pbcn", "property": "point defect", "of": {"defect": "F on O's site", "site": ["O", "4c", 0, 0.9501, 0.25]}, "method": {"name": "DD-RSH-CAM supercell at one k-point, with the atoms held where r²SCAN left them after a search in PBEsol, and corrected for its size", "program": "VASP 6.6.1, with our DFT code for the band gap and the permittivities, and pydefect 0.10.1 for the correction", "known_error": "Seventeen donors' levels were 0.19 eV from measured ones on average, but the six deeper than 0.1 eV were 0.4 off and the worst 1.7."}, "notes": ["Charges from +1 to −1 were calculated, in a supercell of 80 atoms whose images lie 9.6 Å apart. There, at one mean-value k-point, away from Γ, VASP relaxed twelve defect structures with PBEsol, and then, with r²SCAN, the best at each charge that the defect held. A relaxation stops, often at its first step in the second functional, once it is predicted to gain under 4 meV more in the first or 8 meV in the second, and that gain is counted. One that runs out of steps may have up to 50 meV left. The size correction (after Kumagai and Oba) uses a static permittivity of 9.9 to 13.8 by axis. Of two sites it is on the one that is lowest at a charge of +1, by 0.12 eV in PBEsol. Its other charges were started only there, and on another site its levels may differ.", "Only the nearest neighbours are listed, so longer bonds may be left out.", "In our tests on nine oxides of Zn, Cd or main-group metals, DD-RSH-CAM's gap was always wider than the measured one, by 0.7 eV on average. So this gap may be too wide, and levels may lie nearer one edge or both than is given.", "The remaining notes are on the crystal's structure and ground state.", "The gap in r²SCAN is typically 20 to 30% too narrow, by our tests."], "caution": "Some of these results are doubtful; see the notes after them.", "structure": {"cell": {"a": 7.018, "b": 4.798, "c": 4.939}, "sites": [["Al", "8d", 0.1093, 0.2479, 0.031], ["O", "4c", 0, 0.9501, 0.25], ["O", "8d", 0.1541, 0.393, 0.3981]], "relaxed_in": "r²SCAN", "starting_structure": "a calculated one from the Materials Project"}, "values": {"host_band_gap_eV": 9.33, "stable_charges": null, "transition_levels": [{"charges": "+1/0", "above_valence_band_eV": null, "below_conduction_band_eV": null}, {"charges": "0/-1", "above_valence_band_eV": null, "below_conduction_band_eV": null}]}, "ground_state": {"method": "r²SCAN", "program": "our DFT code", "energy_above_hull_meV_per_atom": 101, "magnetic_order": "none"}, "notes_on_the_results": {"notes": ["VASP then ran DD-RSH-CAM on three of the defect's structures and on the perfect cell, with the atoms held. Those are the states that were stable in r²SCAN or might become so, and the hybrid hasn't tested any other charge. The valence-band top is the perfect cell's highest level, moved by r²SCAN's step from its k-point to the true top, and the gap of 9.3 eV is DD-RSH-CAM's by our DFT code. DD-RSH-CAM's share of exact exchange falls from 100% at short range to 31% at long range, which is the inverse of the crystal's electronic permittivity, and is half way between at 0.3 Å.", "As the Fermi level rises through the gap, the defect's charge seems to go from +1 to 0, then −1. (+1/0) isn't settled: at a charge of 0, the study in r²SCAN, with self-interaction taken out, traps its electron, and the hybrid binds it less than that study does, and by under 0.6 eV if at all, on a structure from that study. Whatever that state's energy, the charges +1 and −1 cross 9.07 eV above the valence-band top and 0.25 eV below the conduction-band bottom, so the donor level is at least that deep. (0/−1) isn't settled: at a charge of 0, the study in r²SCAN, with self-interaction taken out, traps its electron, and the hybrid binds it less than that study does, and by under 0.6 eV if at all, on a structure from that study. The charge of −1 may not be stable at all, since the state at a charge of 0 may lie lower.", "Counting from the valence-band top, the study from r²SCAN's energies, in HSE06's gap of 7.5 eV, has (+1/0) at 7.10 eV. That puts (+1/0) 0.39 eV below HSE06's conduction-band bottom. That study's energy at a charge of 0 isn't plain r²SCAN's, whose self-interaction tends to spread a carrier. The trapped electron's energy is taken from its orbital, as calculated in the same structure without that carrier. Not all of that study's levels are settled.", "At a charge of +1, it has 4 Al at 1.94 to 2.13 Å, where O had 4 Al at 1.85 to 1.95 Å. At a charge of −1, it has 3 Al at 1.86 to 1.97 Å and 2 O at 2.16 to 2.21 Å, where O had 4 Al at 1.85 to 1.95 Å (of which 1 Al is now 2.62 Å away), and lies 0.8 Å off the site.", "With self-interaction taken out, the study in r²SCAN traps an electron 0.39 eV from the conduction-band bottom, at a charge of 0. Methods can differ by half an eV or more on such a carrier, even on one structure.", "These further numbers aren't settled. A state at a charge of 0 isn't counted, since a carrier is bound less than in r²SCAN with its self-interaction taken out. If it is counted, then by DD-RSH-CAM's own states, at +1, 0 and −1, (+1/0) lies 0.28 eV below the conduction-band bottom, and (0/−1) lies 0.22 eV below the conduction-band bottom.", "No starting structure put a second electron into the first one's distortion, so a state with two may lie lower than any here, which would deepen its level or add one.", "The remaining notes are on the crystal's structure and ground state.", "The crystal lies 101 meV per atom above another structure of this formula, a measured one (COD 2300448) in space group R-3c."]}, "run_times": {"this_property": ["Our DFT code, r²SCAN DFPT permittivity and Born charges with their ground state (20 atoms, 72 k-points, further k-points of its own for the field's response): 12 s on 4 vCPUs (AMD EPYC 9R45).", "Our DFT code, RPA@r²SCAN dielectric matrix at one q-point with its ground state (20 atoms, 4 k-points, 694 empty bands, 150 eV screening cutoff): 6 s on 16 vCPUs (AMD EPYC).", "Our DFT code, DD-RSH-CAM single point (20 atoms, 32 k-points): 11 s on 16 vCPUs (AMD EPYC).", "Our DFT code, r²SCAN single point (20 atoms, 72 k-points): 9 s on 4 vCPUs (Intel Xeon Platinum 8375C).", "Our DFT code, HSE06 single point (20 atoms, 32 k-points): 9 s on 16 vCPUs (AMD EPYC).", "Our DFT code, r²SCAN single point with band energies (20 atoms, 96 k-points, bands at 4 k-points): 6 s on 16 vCPUs (AMD EPYC).", "Our DFT code, r²SCAN DFPT Γ-point phonons, permittivity and Born charges with their ground state (20 atoms, 72 k-points, further k-points of its own for the field's response): 20 s on 16 vCPUs (AMD EPYC).", "pydefect, finite-size charge corrections, 17 runs: 2 to 3 s each on 4 vCPUs (AMD EPYC), summing to 45 s.", "Its runs, timed or not, include those on the perfect crystal, and the semilocal search for the defect's structures."]}}